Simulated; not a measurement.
{"formula": "Eu2Sn2O7", "space_group": "Fd-3m", "property": "magnetic ordering temperature, exchange couplings and magnons", "method": {"name": "r²SCAN+U (U = 5.4 eV on Eu) linear response, with a classical Monte Carlo", "program": "The DFT code and UppASD 6.0.2", "known_error": "Our tests had too few crystals with such spins to give its error."}, "notes": ["The spins are turned slightly, with all the electrons free to relax, and the energy is mapped on E = −Σ J e·e over pairs of unit vectors, so a positive J favours parallel spins.", "The response is on a k-mesh of 64 points, with 232 empty bands and a smearing of 0.05 eV.", "The Curie–Weiss temperature is much rougher than an ordering temperature, and can have the wrong sign where couplings compete.", "With the same couplings, quantum spins S would have mean-field and Curie–Weiss temperatures (S + 1)/S times as large as these classical ones.", "The model leaves out the spins' dipolar energy, which matters where they order at a few kelvin.", "With a U the couplings and magnons may still be too strong. Classical spins order too low, which can hide that in the temperature.", "The values leave out spin–orbit coupling.", "The remaining notes are on the crystal's structure and ground state.", "r²SCAN puts Eu's filled 4f levels too high, which narrows the gap of a compound of divalent Eu or closes it, and its volume can be 5% too small. It also binds trivalent Eu too weakly, by about 0.6 eV for each Eu atom beyond its usual error, in our test against measurement.", "Beside the open 4f shell of trivalent Ce, Eu or Yb, the gap in r²SCAN usually opens at the 4f levels, and was 4 to 8 times too narrow in our tests on five oxides.", "r²SCAN can choose the wrong magnetic order, or give one to a crystal that really has none."], "caution": "Some of these results are doubtful; see the notes after them.", "values": {"curie_temperature_K": null}, "structure": {"origin_choice": 2, "cell": {"a": 10.507}, "sites": [["Eu", "16c", 0, 0, 0], ["Sn", "16d", 0.5, 0.5, 0.5], ["O", "8a", 0.125, 0.125, 0.125], ["O", "48f", 0.4153, 0.125, 0.125]], "relaxed_in": "r²SCAN", "starting_structure": "a calculated one from the Materials Project"}, "ground_state": {"method": "r²SCAN", "program": "dft", "energy_above_hull_meV_per_atom": 0, "magnetic_order": "ferromagnetic"}, "notes_on_the_results": {"notes": ["None of the figures below is given as a value, since its Eu has the moment of the trivalent ion, whose real orbital moment cancels its spin, so that the real crystal may lack the model's spins on Eu.", "In this calculation it is an insulator. Its spins are Eu 6.00 μB, with what they induce around them.", "The chief couplings in meV, each with the first atom's number of such neighbours: Eu–Eu +0.27 (6 at 3.71 Å), −0.01 (12 at 7.43 Å).", "All of one atom's couplings add up to: Eu +1.54 meV. The model fades them out between 7 and 14 Å, and each sum is of the faded ones, though the chief couplings are given whole.", "In the model this order is stable against every small turn, so no spiral, canting or other order lies lower.", "In a classical Monte Carlo (UppASD) it orders at 3.7 K, against 5.9 K in mean field. The Curie–Weiss temperature is +5.9 K.", "Magnons, by UppASD's linear spin-wave theory without anisotropy: their band is 0.74 meV wide, and the stiffness D of ħω = Dq² is 0.96 meV Å². That is an exchange stiffness A of 0.03 pJ/m.", "In our tests this response put near neighbours' couplings up to about 4 meV too far in favour of the order that it started from. With couplings as weak as these, that can decide whether the order is stable, and raise its temperature and its magnons' energies and speeds.", "The remaining notes are on the crystal's structure and ground state.", "Its Eu has a moment of about 6 μB, which marks it as trivalent, or nearly so. The real trivalent ion has no moment in its ground state, since its orbital moment, which is left out here, cancels its spin. r²SCAN also puts its one empty majority-spin 4f level at or just above the Fermi level, which closes any real gap or makes it far too narrow."]}, "run_times": {"this_property": ["r²SCAN+U single point (22 atoms, 4×4×4 k-mesh, spin-polarised, light settings): 21 s on 4 vCPUs (AMD EPYC).", "r²SCAN+U single point with exchange couplings (22 atoms, 4×4×4 k-mesh, spin-polarised): 2.8 min on 16 vCPUs (AMD EPYC).", "UppASD, classical Heisenberg Monte Carlo temperature scan with the model's ground state and spin waves (4 spins and 324 couplings per cell, supercells of some thousands of spins): 33 s on 16 vCPUs (AMD EPYC).", "Together these used 54 vCPU-minutes."]}}